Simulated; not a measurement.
{"formula": "YCuAs2", "space_group": "I4/mmm", "property": "electric field gradients and quadrupole couplings", "method": {"name": "r²SCAN", "program": "dft", "known_error": "In our tests on 74 crystals, 83 quadrupole couplings of various elements lay typically 10% from the measured ones, and within 25% four times in five, though small ones can be far off."}, "notes": ["The gradients are for atoms at rest. Vzz is the tensor's principal value of largest size. A coupling is the size of eQVzz/h, for the isotope's tabulated quadrupole moment Q (Stone, IAEA, INDC(NDS)-0833, 2021). A site's number counts its element's sites in the structure's order."], "caution": "Some of these results are doubtful; see the notes after them.", "values": {"sites": {"Y": {"Vzz_1e21_V_per_m2": 2.03, "asymmetry": 0.0}, "Cu": {"Vzz_1e21_V_per_m2": 0.83, "asymmetry": 0.0, "Vzz_axis": "along c", "isotope": "63Cu", "quadrupole_coupling_size_MHz": 4.42, "highest_NQR_line_MHz": 2.21}, "As1": {"Vzz_1e21_V_per_m2": -29.0, "asymmetry": 0.23, "isotope": "75As", "quadrupole_coupling_size_MHz": 218, "highest_NQR_line_MHz": 110}, "As2": {"Vzz_1e21_V_per_m2": 2.03, "asymmetry": 0.0, "isotope": "75As", "quadrupole_coupling_size_MHz": 15.2, "highest_NQR_line_MHz": 7.62}}}, "structure": {"cell": {"a": 3.88, "c": 19.921}, "sites": [["Y", "4e", 0, 0, 0.1182], ["Cu", "4d", 0, 0.5, 0.25], ["As", "4c", 0, 0.5, 0], ["As", "4e", 0, 0, 0.3285]], "relaxed_in": "r²SCAN", "starting_structure": "a calculated one from the Alexandria database"}, "ground_state": {"method": "r²SCAN", "program": "dft", "energy_above_hull_meV_per_atom": 17, "magnetic_order": "none"}, "notes_on_the_results": {"notes": ["By Löwdin's projections, Cu's d orbitals hold 9.75 electrons, and dxy + dx²−y² − (dxz + dyz)/2 − dz² is +0.03, with z along the axis of Vzz. These counts move charge from anions to cations, so they compare only between sites with like neighbours, and to about 0.03 electron. A positive imbalance makes Vzz more positive, but uneven p orbitals, which aren't counted, often outweigh it.", "At Y, As1 and As2, a coarser mesh of k-points may change the gradient by up to a quarter, or by 0.04 × 10²¹ V/m² where it is small.", "The remaining notes are on the crystal's structure and ground state.", "The crystal lies 17 meV per atom above another structure of this formula, a measured one (COD 8100824) in space group P4/nmm."]}, "run_times": {"this_property": ["r²SCAN single point with electric field gradients (8 atoms, 2,700 k-points): 13 s on 16 vCPUs (AMD EPYC).", "r²SCAN single point with electric field gradients (8 atoms, 1,600 k-points): 30 s on 4 vCPUs (AMD EPYC).", "r²SCAN single point (8 atoms, 675 k-points): 23 s on 4 vCPUs (AMD EPYC).", "Together these used 7.0 vCPU-minutes."]}}